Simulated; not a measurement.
{"formula": "Na2SrNpF8", "space_group": "I-4m2", "property": "magnetic ground state among collinear orders", "method": {"name": "r²SCAN+U (U = 1 eV on Np)", "program": "dft", "known_error": "Our tests don't give its error for the magnetic order of a compound of Np or Pu, and it can choose the wrong order, or give one to a crystal that really has none."}, "notes": ["The moments are spins alone, and a site's is that within a sphere whose radius is about 0.4 of its atom's shortest bond.", "The values with spin–orbit coupling rest on a further run, with no atom moved and the spins started along c. All the others leave it out. A small change in an actinide's spin doesn't show that the coupling matters little.", "The moments on neptunium are the spins alone, without the orbital moment, which opposes the spin and is usually as large or larger. The real moments on neptunium, and their order, may be quite different, or they may vanish.", "With spin–orbit coupling a gap in r²SCAN+U is usually too narrow, so it needn't be nearer the real one than the gap without."], "caution": "Some of these results are doubtful; see the notes after them.", "structure": {"cell": {"a": 5.547, "c": 11.181}, "sites": [["Na", "2a", 0, 0, 0], ["Na", "2c", 0, 0.5, 0.25], ["Sr", "2b", 0, 0, 0.5], ["Np", "2d", 0, 0.5, 0.75], ["F", "16j", 0.2355, 0.2618, 0.868]], "relaxed_in": "r²SCAN+U (U = 1 eV on Np)", "starting_structure": "a calculated one from the Alexandria database"}, "values": {"magnetic_order": "ferromagnetic", "kind_of_order_is_decided_in_this_method": false, "net_moment_μB_per_formula_unit": 3.0, "magnetisation_T": 0.2, "site_moments_μB": {"Np": 2.65}, "with_spin_orbit": {"sizes_of_spin_moments_μB": {"Np": 2.53}, "net_spin_moment_μB_per_formula_unit": 2.88}, "without_it_on_the_same_k_points": {"sizes_of_spin_moments_μB": {"Np": 2.65}, "net_spin_moment_μB_per_formula_unit": 3.0}, "list_of_orders": [{"order": "spins opposed in none of the Np–Np pairs at 5.55 Å and all at 6.83 Å", "energy_meV_per_magnetic_atom": -0.1}, {"order": "parallel spins", "energy_meV_per_magnetic_atom": 0}, {"order": "spins opposed in half of the Np–Np pairs at 5.55 Å and half at 6.83 Å", "energy_meV_per_magnetic_atom": 0.1}, {"order": "spins opposed in all of the Np–Np pairs at 5.55 Å and half at 6.83 Å", "energy_meV_per_magnetic_atom": 0.1}]}, "ground_state": {"method": "r²SCAN+U", "program": "dft", "energy_above_hull_meV_per_atom": 0}, "notes_on_the_results": {"notes": ["By their coarse meshes of k-points, the list's energies can be several meV off.", "The lowest orders that were compared lie within 1 meV per magnetic atom of each other, so in this method the crystal would order only below about 10 K, if at all, unless other pairs of spins couple more strongly.", "The magnetic order is undecided, since the lowest states are too close to rank with confidence. One of them has opposed spins and no net moment, and the values are for another.", "This is the lowest state found from five collinear starts. The list's distances and energies, per Np, are from rougher runs with fewer k-points, on the structure relaxed from parallel spins. With the full k-points, and relaxed only where that promised a gain, the best other state lies within 0.1 meV per Np of it. In the rougher runs, an opposed order at +0.1 meV per Np has a gap in r²SCAN+U that is 0.05 eV wider than parallel spins'. The list leaves out the state without moments, which lies at +3161.", "The electrons with a U may settle in several states, and this is the lowest that a search found in this cell."]}}